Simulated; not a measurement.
{"formula": "Rb5AmO4", "space_group": "Pmmn", "property": "magnetic ordering temperature, exchange couplings and magnons", "method": {"name": "r²SCAN+rVV10 fit to collinear orders' energies, with a classical Monte Carlo", "program": "The DFT code and UppASD 6.0.2", "known_error": "Our tests had too few crystals with such spins to give its error."}, "notes": ["The couplings are from the energies of collinear orders, with the relaxed crystal held. 15 runs were made, in cells of up to 40 atoms. The k-meshes have 24 to 54 points.", "The Curie–Weiss temperature is much rougher than an ordering temperature, and can have the wrong sign where couplings compete.", "With the same couplings, quantum spins S would have mean-field and Curie–Weiss temperatures (S + 1)/S times as large as these classical ones.", "The remaining notes are on the crystal's structure and ground state.", "Nearly all the compounds of Am from which the hull is built are copies of like elements' compounds, so a missing competing phase is likelier than usual.", "A partly filled 5f shell has several states in r²SCAN, and a calculation can end in one that is up to 0.1 eV per atom above the lowest, with another gap and another ranking of the magnetic orders. In our tests against measurement, r²SCAN bound trivalent americium too weakly, by about 0.8 eV for each Am atom, and tetravalent by 0.4. So it can make americium divalent where it really isn't.", "The ground state's moments on americium are the spins alone, without the orbital moments that spin–orbit coupling brings. In trivalent americium, the usual kind, the orbital moment cancels the spin, so americium may really have no moment.", "r²SCAN puts the filled 5f levels of americium too high and the empty ones too low, so the real gap may be much wider than r²SCAN's, as it was by 1.5 to 2 eV in our tests of three dioxides.", "With spin–orbit coupling a gap in r²SCAN+rVV10 is usually too narrow, so it needn't be nearer the real one than the gap without.", "r²SCAN+rVV10 can choose the wrong magnetic order, or give one to a crystal that really has none."], "caution": "Some of these results are doubtful; see the notes after them.", "structure": {"origin_choice": 2, "cell": {"a": 8.613, "b": 8.971, "c": 6.451}, "sites": [["Rb", "2a", 0.25, 0.25, 0.1583], ["Rb", "8g", 0.016, 0.5617, 0.2568], ["Am", "2b", 0.25, 0.75, 0.7705], ["O", "4e", 0.25, 0.5433, 0.9601], ["O", "4f", 0.5236, 0.25, 0.3812]], "relaxed_in": "r²SCAN+rVV10", "starting_structure": "a guess, made by putting other elements into another crystal's structure, with its cell estimated from like compounds, by learned potentials and a fit to DFT's volumes"}, "values": {"neel_temperature_K": null}, "ground_state": {"method": "r²SCAN+rVV10", "program": "dft", "energy_above_hull_meV_per_atom": 11, "magnetic_order": "antiferromagnetic"}, "notes_on_the_results": {"notes": ["Because of the f moments of Am, none of the figures below is given as a value.", "They are fitted to E = −Σ J e·e over pairs of unit vectors, so a positive J favours parallel spins. There are 5 couplings, out to 9.0 Å, which take in those of longer bonds. The fit misses the energies by 0.02 meV per spin, where those energies span 2.3 meV per spin. The spins are Am 6.0 μB, by the orders' net moments. Spin–orbit coupling is left out, and the functional describes the f moments of Am badly, so what follows may be far from the truth.", "The chief couplings in meV, each with the first atom's number of such neighbours and how their spins lie: Am–Am −0.40 (2 at 6.45 Å, opposed), −0.36 (4 at 6.89 Å, opposed), +0.10 (4 at 7.13 Å, parallel), −0.02 (2 at 8.61 Å, parallel), −0.11 (2 at 8.97 Å, parallel).", "All of one atom's couplings add up to: Am +2.40 meV. In such a sum each counts as positive where it favours this order. In the model, parallel spins lie 2.3 meV per spin above this order, with the structure held.", "In the model this order is stable against every small turn, so no spiral, canting or other order lies lower.", "In a classical Monte Carlo (UppASD) it orders at 6.7 K, against 9.3 K in mean field. The Curie–Weiss temperature is −8.2 K for these classical spins.", "Magnons, by UppASD's linear spin-wave theory without anisotropy: their band is 1.00 meV wide, and long waves travel at 0.52 km/s in the fastest direction and 0.34 in the slowest.", "The remaining notes are on the crystal's structure and ground state.", "The ground state's band edges weren't searched for again with spin–orbit coupling, so its gap with that may be too wide."]}, "run_times": {"this_property": ["r²SCAN+rVV10 single point, 15 runs (spin-polarised): from 41 s (20 atoms, 54 k-points) to 2.0 min (40 atoms, 24 k-points) on 16 vCPUs (Intel Xeon), summing to 21 min.", "UppASD, classical Heisenberg Monte Carlo temperature scan with the model's ground state and spin waves (4 spins and 28 couplings per cell, supercells of some thousands of spins): 15 s on 16 vCPUs (Intel Xeon).", "Together these used 5.7 vCPU-hours."]}}